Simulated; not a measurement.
{"formula": "CaCuSF", "space_group": "P4/nmm", "property": "point defect", "of": {"defect": "Mg on Cu's site"}, "method": {"name": "HSE06 supercell at one k-point, with the atoms held where r²SCAN left them after a search in PBEsol, and corrected for its size", "program": "VASP 6.6.1, with our DFT code for the band gap and the permittivities, and pydefect 0.10.1 for the correction"}, "notes": ["Charges from +1 to −1 were calculated, in a supercell of 64 atoms whose images lie 10.7 Å apart. There, at one mean-value k-point, away from Γ, VASP relaxed eleven defect structures with PBEsol, and then, with r²SCAN, the best at each charge that the defect held. A relaxation stops, often at its first step in the second functional, once it is predicted to gain under 4 meV more in the first or 8 meV in the second, and that gain is counted. One that runs out of steps may have up to 50 meV left. The size correction (after Kumagai and Oba) uses a static permittivity of 12.2 to 14.8 by axis.", "This Mg has its usual valence at a charge of +1, so at −1 the last electrons may be trapped on the host's atoms beside it, or lie in its own 3s shell. Only the nearest neighbours are listed, so longer bonds may be left out.", "The remaining notes are on the crystal's structure and ground state.", "r²SCAN puts Cu's and Ag's filled d levels too high, so such a compound's gap is typically 0.6 to 1.1 eV too narrow, and can close."], "caution": "Some of these results are doubtful; see the notes after them.", "structure": {"origin_choice": 2, "cell": {"a": 3.784, "c": 8.382}, "sites": [["Ca", "2c", 0.25, 0.25, 0.3402], ["Cu", "2a", 0.75, 0.25, 0], ["S", "2c", 0.25, 0.25, 0.8247], ["F", "2b", 0.75, 0.25, 0.5]], "relaxed_in": "r²SCAN", "starting_structure": "a calculated one, made by putting other elements into a structure from the Materials Project or the Crystallography Open Database and relaxing it with the learned potential PET-OMat"}, "values": {"host_band_gap_eV": 2.9, "stable_charges": null, "transition_levels": [{"charges": "+1/-1", "above_valence_band_eV": null, "below_conduction_band_eV": null}]}, "ground_state": {"method": "r²SCAN", "program": "our DFT code", "energy_above_hull_meV_per_atom": 3, "magnetic_order": "none"}, "notes_on_the_results": {"notes": ["VASP then ran HSE06 on two of the defect's structures and on the perfect cell, with the atoms held. Those are the states that were stable in r²SCAN or might become so, and the hybrid hasn't tested any other charge. The valence-band top is the perfect cell's highest level, moved by r²SCAN's step from its k-point to the true top, and the gap of 2.9 eV is HSE06's by our DFT code.", "As the Fermi level rises through the gap, the defect's charge seems to go from +1 to −1. (+1/−1) isn't settled: at a charge of 0, the search for a trapped electron found only one that has at most a quarter of its orbital on any one atom, and whose depth this method can't give. Such a carrier can still be a small polaron that one atom shares with its neighbours. By r²SCAN or r²SCAN+rVV10, with the self-interaction taken out, most that we examined had over two thirds of their orbital on seven atoms. Whatever that state's energy, the charges +1 and −1 cross 2.81 eV above the valence-band top and 0.08 eV below the conduction-band bottom, so the donor level is at least that deep. The charge of −1 may not be stable at all, since the state at a charge of 0 may lie lower.", "Counting from the valence-band top, the study from r²SCAN's energies, in the same gap, has (+1/−1) unsettled at 2.74 eV.", "At a charge of +1, it has 4 S at 2.39 Å and 4 Cu at 2.78 Å, where Cu had 4 S at 2.40 Å and 4 Cu at 2.68 Å. At a charge of −1, it has 4 S at 2.44 to 2.61 Å and 4 Cu at 2.54 to 2.93 Å, where Cu had 4 S at 2.40 Å and 4 Cu at 2.68 Å (of which 1 Cu is now 3.08 Å away), and lies 0.5 Å off the site.", "HSE06 often makes so wide a gap too narrow, by a few tenths of an eV or, in the widest, by over 2 eV, so levels may lie further from one edge or both than is given, and one just inside the true gap may be missed."], "on_the_method": {"known_error": "Twenty donors' levels were 0.13 eV from measured ones on average, but the eight deeper than 0.1 eV were 0.3 off and the worst 1.2."}}, "run_times": {"this_property": ["Our DFT code, r²SCAN single point (8 atoms, 72 k-points): 7 s on 4 vCPUs (AMD EPYC).", "Our DFT code, HSE06 single point (8 atoms, 72 k-points): 14 s on 16 vCPUs (AMD EPYC).", "Our DFT code, r²SCAN single point with band energies (8 atoms, 144 k-points, bands at 4 k-points): 9 s on 4 vCPUs (AMD EPYC).", "Our DFT code, r²SCAN DFPT Γ-point phonons, permittivity and Born charges with their ground state (8 atoms, 128 k-points, further k-points of its own for the field's response): 27 s on 16 vCPUs (AMD EPYC).", "pydefect, finite-size charge corrections, 15 runs: 1 to 3 s each on 4 vCPUs (AMD EPYC), summing to 22 s.", "Its runs, timed or not, include those on the perfect crystal, and the semilocal search for the defect's structures."]}}